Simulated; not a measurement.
{"material": "amorphous Sn₀.₈Zr₀.₂O₂ on monolayer MoSe₂", "family": "amorphous insulators on monolayer channels", "design": {"channel": "MoSe2", "host": "Sn", "guest": "Zr", "share": 0.2, "nitrogen": 0}, "what": "one periodic stack of amorphous Sn₀.₈Zr₀.₂O₂ and monolayer MoSe₂, with two interfaces", "formula": "Mo12Sn36Zr9H8O94Se24", "method": "A stack is periodic, with one perfect trigonal prismatic sheet of 12 formula units between the two faces of a film of the insulator. The film was melted and quenched alone by the learned potential PET-MAD, with every mass set to 25 u, and four hydrogens on each face, which extra anions balance (two H₂O in an oxide). Restraints kept it within 21 Å, the anions apart, and each hydrogen on an anion near its face. That potential, with D3's dispersion, laid the sheet on the film and set the stack's height. Then r²SCAN+rVV10 relaxed its atoms for up to about eight steps at Γ, and r²SCAN at one other k-point lined up the sheet and the film's middle by the potentials at their atoms. The insulator's edges are medians over 6 cells of the glass alone, which PET-MAD quenched and r²SCAN relaxed. They are from PBE0 with 1/ε∞ of exact exchange, in one snapshot of PET-MAD's zero-point and 300 K vibrations. The sheet is cut from the 2H crystal, as r²SCAN+rVV10 relaxes that. Its edges are the free sheet's in HSE06, each moved as spin–orbit coupling moves r²SCAN's. The code is our DFT code, but for the crystal, the spin–orbit shifts and the glass's ε∞, which are VASP's.", "check_against_measurements": {"summary": "This method failed its check, against 20 barriers for holes by photoemission on MoS₂ and WS₂ of one or more layers. A change of insulator was 1.31 eV off (root mean square), where 0.5 was allowed and predicting no change gives 1.28. The values were 1.0 eV off, and the worst, one each of TiO₂ and ZnO, 2.5 eV. Three changes of channel on silica were 0.95 eV off, against 0.57. Six conduction edges by internal photoemission were from 0.4 eV too low to 1.4 eV too high. These figures are from before hydrogen was tethered to the anions in the melt. The channel's gap, which the barrier for electrons subtracts, is unchecked, as are the density, the permittivity and the bonds.", "properties": {}}, "caveats": ["The barriers rest on the dipoles of the film's faces, which the potential and the assumed amount of hydrogen set, and the standard errors leave that out. The potential feels no long-range field, and nothing keeps a film unpolarised. So a stack's barriers are for the film's middle, between faces whose own can differ by 2 eV. An insulator that is grown on a sheet may meet it quite differently, and its screening of the sheet's gap isn't included.", "A stack has a gap if r²SCAN gives it over 0.3 eV at its one k-point. The others are averaged in, and the mean is unsound if they are the majority.", "By our own rule, a cell is partly crystallised if its cations' strongest Bragg peak is over half a perfect crystal's. Glassy ones have 0.15 to 0.4 of it, and some lie between.", "The hybrid's gaps of these glasses can miss those of real films by about 2 eV either way. Silica's is 9.9 eV against a measured 8.9 (Afanas'ev and Stesmans, 2000).", "The quick quench leaves defects in some films, such as molecules of water, or silicon with under four anions."], "this_stack": {"electron_barrier_ev": -0.883, "hole_barrier_ev": 2.576, "r2scan_gap_at_one_k_point_ev": 0.985}, "mean_of_all_stacks": {"electron_barrier_ev": -1.094, "hole_barrier_ev": 2.785, "percent_with_a_gap": 93.75}, "partly_crystallised": false, "strongest_bragg_peak_of_the_cations": 0.273, "closest_pair_across_without_hydrogen": {"atoms": "Se–O", "angstrom": 2.89}, "hydrogens_on_no_anion": 0, "quench_ps": 15.0, "structure_from_learned_potential": {"lattice_angstrom": [[11.46, 0.0, 0.0], [-5.73, 9.924, 0.0], [0.0, 0.0, 26.063]], "sites_fractional": [["Mo", 0.1782, 0.6714, 0.0635], ["Se", 0.845, 0.3356, 0.9999], ["Se", 0.8431, 0.3373, 0.1271], ["Mo", 0.3445, 0.0037, 0.0638], ["Se", 0.0121, 0.6709, 0.9994], ["Se", 0.0105, 0.6703, 0.1265], ["Mo", 0.1796, 0.1713, 0.0648], ["Se", 0.8453, 0.8391, 0.9996], ["Se", 0.8453, 0.837, 0.126], ["Mo", 0.3455, 0.5049, 0.0637], ["Se", 0.0135, 0.1721, 0.0023], ["Se", 0.0112, 0.1707, 0.1281], ["Mo", 0.5103, 0.8367, 0.064], ["Se", 0.1777, 0.5034, 0.0003], ["Se", 0.1785, 0.5049, 0.127], ["Mo", 0.5117, 0.337, 0.0633], ["Se", 0.1792, 0.0057, 0.0004], ["Se", 0.1777, 0.0027, 0.1275], ["Mo", 0.6781, 0.671, 0.0627], ["Se", 0.3449, 0.3377, 0.0007], ["Se", 0.3471, 0.3392, 0.1275], ["Mo", 0.8451, 0.0042, 0.064], ["Se", 0.5105, 0.6708, 0.9996], ["Se", 0.5121, 0.6711, 0.1264], ["Mo", 0.6775, 0.1701, 0.0636], ["Se", 0.3449, 0.8377, 0.9999], ["Se", 0.3439, 0.8373, 0.1274], ["Mo", 0.8453, 0.5034, 0.0628], ["Se", 0.5112, 0.1697, 0.9998], ["Se", 0.5112, 0.1706, 0.127], ["Mo", 0.0122, 0.8377, 0.0631], ["Se", 0.678, 0.5035, 0.9993], ["Se", 0.6792, 0.5044, 0.1254], ["Mo", 0.011, 0.3375, 0.0644], ["Se", 0.6773, 0.0026, 0.0013], ["Se", 0.6776, 0.004, 0.1276], ["Sn", 0.3587, 0.9313, 0.7965], ["O", 0.6012, 0.823, 0.7738], ["O", 0.0849, 0.7184, 0.5233], ["O", 0.4072, 0.1249, 0.6504], ["O", 0.3384, 0.0748, 0.5499], ["O", 0.8367, 0.8028, 0.7339], ["O", 0.3731, 0.8624, 0.5467], ["O", 0.6043, 0.4258, 0.5363], ["O", 0.5559, 0.3537, 0.2423], ["Sn", 0.8205, 0.0872, 0.3988], ["O", 0.99, 0.0975, 0.4295], ["O", 0.5419, 0.5653, 0.7722], ["O", 0.8352, 0.9889, 0.6186], ["O", 0.0336, 0.1554, 0.7173], ["Sn", 0.2565, 0.3939, 0.5836], ["O", 0.0747, 0.3116, 0.8388], ["O", 0.0571, 0.7093, 0.7558], ["Sn", 0.8224, 0.6298, 0.359], ["O", 0.5282, 0.9385, 0.3704], ["Zr", 0.224, 0.9086, 0.5009], ["Sn", 0.6591, 0.8274, 0.5933], ["O", 0.0988, 0.6163, 0.6565], ["Sn", 0.6867, 0.3083, 0.2894], ["Sn", 0.0174, 0.5471, 0.299], ["Sn", 0.1249, 0.4351, 0.4082], ["O", 0.0229, 0.5091, 0.4491], ["Sn", 0.5157, 0.1347, 0.4094], ["Sn", 0.2133, 0.1024, 0.597], ["O", 0.4606, 0.673, 0.5699], ["O", 0.2705, 0.7642, 0.3352], ["O", 0.6808, 0.6726, 0.2165], ["O", 0.5252, 0.9019, 0.6294], ["Sn", 0.4663, 0.7438, 0.8366], ["O", 0.543, 0.5781, 0.4511], ["O", 0.9563, 0.8077, 0.387], ["Sn", 0.578, 0.8953, 0.7051], ["O", 0.2714, 0.9317, 0.2686], ["O", 0.1622, 0.1358, 0.7962], ["O", 0.3574, 0.3095, 0.7128], ["O", 0.7714, 0.0138, 0.3283], ["O", 0.3325, 0.5696, 0.8662], ["O", 0.8737, 0.9709, 0.8199], ["O", 0.2312, 0.3474, 0.4001], ["O", 0.237, 0.4544, 0.753], ["O", 0.8511, 0.3502, 0.5082], ["Sn", 0.4533, 0.9618, 0.2995], ["O", 0.862, 0.7731, 0.4993], ["O", 0.6455, 0.7996, 0.8684], ["Sn", 0.4038, 0.527, 0.7115], ["Zr", 0.3067, 0.6889, 0.6241], ["O", 0.5222, 0.0178, 0.7479], ["O", 0.1954, 0.825, 0.4212], ["Zr", 0.5781, 0.5419, 0.2702], ["O", 0.0025, 0.7148, 0.3049], ["Sn", 0.2901, 0.1696, 0.8534], ["O", 0.5828, 0.1253, 0.2616], ["Sn", 0.5926, 0.4209, 0.7897], ["Sn", 0.1844, 0.5059, 0.8153], ["O", 0.8706, 0.4002, 0.2593], ["Sn", 0.9006, 0.463, 0.6523], ["Sn", 0.4218, 0.6115, 0.4936], ["O", 0.7015, 0.9265, 0.5291], ["O", 0.1528, 0.0504, 0.3526], ["O", 0.629, 0.2811, 0.4629], ["O", 0.8905, 0.5319, 0.5776], ["O", 0.4394, 0.6777, 0.3666], ["Zr", 0.7199, 0.0201, 0.8615], ["O", 0.4192, 0.9837, 0.4602], ["O", 0.1419, 0.0109, 0.4622], ["O", 0.177, 0.1869, 0.9053], ["O", 0.4958, 0.8159, 0.2761], ["O", 0.7483, 0.8827, 0.4155], ["Sn", 0.5712, 0.9728, 0.5027], ["O", 0.864, 0.0654, 0.9135], ["Sn", 0.9237, 0.9017, 0.4449], ["O", 0.5743, 0.2913, 0.7306], ["O", 0.7425, 0.0946, 0.6962], ["O", 0.3987, 0.5203, 0.2715], ["Sn", 0.6289, 0.8268, 0.3495], ["O", 0.6852, 0.6898, 0.3273], ["Sn", 0.9872, 0.1575, 0.7912], ["Sn", 0.4363, 0.0093, 0.6021], ["O", 0.7356, 0.3606, 0.8037], ["O", 0.2782, 0.8526, 0.6424], ["O", 0.4685, 0.3255, 0.8463], ["Zr", 0.7463, 0.7719, 0.7983], ["O", 0.3806, 0.0422, 0.3532], ["Sn", 0.7609, 0.6861, 0.6725], ["O", 0.771, 0.6004, 0.8089], ["O", 0.1464, 0.4955, 0.3337], ["O", 0.9202, 0.3156, 0.6198], ["O", 0.6042, 0.1206, 0.557], ["Sn", 0.3326, 0.6364, 0.3007], ["O", 0.926, 0.2901, 0.3977], ["O", 0.6438, 0.7792, 0.6693], ["Zr", 0.1588, 0.8826, 0.3488], ["O", 0.9093, 0.5081, 0.3634], ["Sn", 0.8195, 0.3815, 0.4259], ["O", 0.0113, 0.5141, 0.8297], ["O", 0.7447, 0.5184, 0.4253], ["O", 0.2878, 0.4974, 0.647], ["O", 0.698, 0.1596, 0.9002], ["O", 0.1037, 0.2051, 0.5989], ["O", 0.1317, 0.0062, 0.6634], ["Sn", 0.2035, 0.1684, 0.4127], ["Sn", 0.5588, 0.4197, 0.4627], ["O", 0.5033, 0.9319, 0.8501], ["O", 0.3, 0.731, 0.7994], ["O", 0.3127, 0.4139, 0.512], ["O", 0.2696, 0.5972, 0.4463], ["O", 0.4088, 0.2455, 0.4253], ["O", 0.089, 0.9286, 0.5597], ["O", 0.6832, 0.34, 0.629], ["O", 0.363, 0.3016, 0.6053], ["Zr", 0.3538, 0.7901, 0.4103], ["Sn", 0.706, 0.213, 0.7476], ["Sn", 0.8942, 0.5386, 0.7712], ["O", 0.5614, 0.52, 0.671], ["Sn", 0.696, 0.3245, 0.5517], ["O", 0.1833, 0.5333, 0.5643], ["Sn", 0.0273, 0.5212, 0.527], ["Sn", 0.2073, 0.1228, 0.7234], ["O", 0.3107, 0.0122, 0.8543], ["O", 0.2446, 0.9645, 0.7428], ["O", 0.6902, 0.479, 0.3135], ["O", 0.9575, 0.7574, 0.6446], ["O", 0.3988, 0.7085, 0.6967], ["Sn", 0.1191, 0.8025, 0.6885], ["O", 0.8021, 0.1491, 0.7985], ["O", 0.677, 0.2563, 0.3651], ["O", 0.8894, 0.3793, 0.7248], ["O", 0.1815, 0.6213, 0.2464], ["Zr", 0.9251, 0.1572, 0.6498], ["O", 0.7453, 0.7061, 0.5949], ["Zr", 0.9292, 0.7413, 0.5643], ["O", 0.8076, 0.5436, 0.7], ["O", 0.4901, 0.7973, 0.4641], ["O", 0.6872, 0.1001, 0.4449], ["Sn", 0.5092, 0.3245, 0.6601], ["H", 0.49, 0.278, 0.2228], ["H", 0.702, 0.7648, 0.219], ["H", 0.2281, 0.8532, 0.2468], ["H", 0.1666, 0.5677, 0.2157], ["H", 0.9248, 0.0327, 0.9062], ["H", 0.9514, 0.4264, 0.845], ["H", 0.6291, 0.1789, 0.8897], ["H", 0.1435, 0.2426, 0.8894]]}, "structure_after_r2scan": {"lattice_angstrom": [[11.46, 0.0, 0.0], [-5.73, 9.924, 0.0], [0.0, 0.0, 26.063]], "sites_fractional": [["Mo", 0.1909, 0.6809, 0.0647], ["Se", 0.8576, 0.3451, 0.0004], ["Se", 0.856, 0.3468, 0.1286], ["Mo", 0.3571, 0.0129, 0.0648], ["Se", 0.0251, 0.6804, 0.0004], ["Se", 0.0231, 0.6796, 0.1281], ["Mo", 0.1918, 0.181, 0.0657], ["Se", 0.8582, 0.8486, 0.0005], ["Se", 0.8582, 0.8473, 0.1271], ["Mo", 0.3582, 0.5138, 0.0648], ["Se", 0.0261, 0.182, 0.0027], ["Se", 0.024, 0.1803, 0.1294], ["Mo", 0.523, 0.846, 0.0652], ["Se", 0.1903, 0.513, 0.0013], ["Se", 0.191, 0.514, 0.1283], ["Mo", 0.5244, 0.347, 0.0641], ["Se", 0.192, 0.0152, 0.0012], ["Se", 0.1906, 0.0125, 0.1288], ["Mo", 0.6907, 0.6802, 0.0639], ["Se", 0.3571, 0.3469, 0.0011], ["Se", 0.3596, 0.348, 0.1289], ["Mo", 0.8577, 0.0145, 0.0649], ["Se", 0.523, 0.6801, 0.0006], ["Se", 0.5248, 0.68, 0.1282], ["Mo", 0.6907, 0.1798, 0.0646], ["Se", 0.3575, 0.8467, 0.0008], ["Se", 0.357, 0.8467, 0.1291], ["Mo", 0.8578, 0.5127, 0.0638], ["Se", 0.5236, 0.1794, 0.0008], ["Se", 0.524, 0.1802, 0.128], ["Mo", 0.0249, 0.8471, 0.0642], ["Se", 0.6908, 0.5133, 0.9999], ["Se", 0.6919, 0.5135, 0.1268], ["Mo", 0.0232, 0.3467, 0.0655], ["Se", 0.6895, 0.0118, 0.0019], ["Se", 0.6904, 0.0135, 0.1289], ["Sn", 0.3549, 0.9281, 0.7963], ["O", 0.596, 0.8184, 0.7723], ["O", 0.079, 0.7148, 0.5225], ["O", 0.4005, 0.1221, 0.6482], ["O", 0.3391, 0.0753, 0.5485], ["O", 0.831, 0.7992, 0.7335], ["O", 0.3658, 0.8567, 0.5468], ["O", 0.5984, 0.4201, 0.5362], ["O", 0.5631, 0.3576, 0.2407], ["Sn", 0.8186, 0.0848, 0.3981], ["O", 0.9863, 0.096, 0.4307], ["O", 0.5346, 0.5591, 0.7718], ["O", 0.8328, 0.986, 0.6175], ["O", 0.028, 0.1514, 0.7173], ["Sn", 0.2519, 0.3903, 0.5832], ["O", 0.07, 0.3106, 0.8375], ["O", 0.0506, 0.706, 0.7545], ["Sn", 0.8177, 0.6264, 0.3598], ["O", 0.5266, 0.9399, 0.3704], ["Zr", 0.2211, 0.9053, 0.5007], ["Sn", 0.656, 0.8231, 0.5925], ["O", 0.0947, 0.6143, 0.6555], ["Sn", 0.6824, 0.3076, 0.2891], ["Sn", 0.0152, 0.5464, 0.2991], ["Sn", 0.1214, 0.4331, 0.408], ["O", 0.0186, 0.5045, 0.4496], ["Sn", 0.5138, 0.1306, 0.4089], ["Sn", 0.216, 0.1018, 0.5975], ["O", 0.458, 0.6704, 0.5691], ["O", 0.2683, 0.7643, 0.3353], ["O", 0.6994, 0.6778, 0.2203], ["O", 0.5217, 0.899, 0.6284], ["Sn", 0.4616, 0.7409, 0.8352], ["O", 0.5393, 0.5734, 0.4517], ["O", 0.9526, 0.8024, 0.3893], ["Sn", 0.5746, 0.8927, 0.7042], ["O", 0.2653, 0.9326, 0.2696], ["O", 0.157, 0.1332, 0.7967], ["O", 0.35, 0.3049, 0.7109], ["O", 0.7721, 0.0134, 0.3276], ["O", 0.3278, 0.5664, 0.8641], ["O", 0.8699, 0.9665, 0.8184], ["O", 0.2263, 0.3437, 0.4021], ["O", 0.2295, 0.4514, 0.751], ["O", 0.847, 0.3473, 0.5086], ["Sn", 0.4462, 0.9598, 0.2994], ["O", 0.8576, 0.7763, 0.5015], ["O", 0.6412, 0.7986, 0.8669], ["Sn", 0.3983, 0.5224, 0.711], ["Zr", 0.3022, 0.6861, 0.6231], ["O", 0.5171, 0.0152, 0.7467], ["O", 0.1936, 0.8229, 0.4216], ["Zr", 0.5815, 0.5443, 0.2685], ["O", 0.9977, 0.7127, 0.3059], ["Sn", 0.2823, 0.1637, 0.855], ["O", 0.5796, 0.1233, 0.2636], ["Sn", 0.5873, 0.4164, 0.7894], ["Sn", 0.1793, 0.5036, 0.8139], ["O", 0.8672, 0.3993, 0.2607], ["Sn", 0.8971, 0.4595, 0.6518], ["Sn", 0.4175, 0.6079, 0.4931], ["O", 0.7001, 0.9235, 0.5285], ["O", 0.1463, 0.0466, 0.3539], ["O", 0.6251, 0.2763, 0.4629], ["O", 0.8867, 0.5301, 0.5778], ["O", 0.4377, 0.6786, 0.3661], ["Zr", 0.7165, 0.0186, 0.8627], ["O", 0.4185, 0.9813, 0.4605], ["O", 0.138, 0.009, 0.4635], ["O", 0.1685, 0.1803, 0.9063], ["O", 0.4934, 0.8176, 0.2767], ["O", 0.7445, 0.8806, 0.4149], ["Sn", 0.5711, 0.9708, 0.5019], ["O", 0.8685, 0.0705, 0.9106], ["Sn", 0.9189, 0.8998, 0.4455], ["O", 0.5688, 0.2874, 0.7296], ["O", 0.7387, 0.0922, 0.695], ["O", 0.4031, 0.5267, 0.2707], ["Sn", 0.6268, 0.8268, 0.3474], ["O", 0.6846, 0.6894, 0.3279], ["Sn", 0.9817, 0.1539, 0.7917], ["Sn", 0.4324, 0.0053, 0.6012], ["O", 0.7305, 0.3568, 0.8026], ["O", 0.2761, 0.8506, 0.643], ["O", 0.4593, 0.3182, 0.8439], ["Zr", 0.7422, 0.7696, 0.7985], ["O", 0.3748, 0.039, 0.3542], ["Sn", 0.7559, 0.6827, 0.6724], ["O", 0.7651, 0.5961, 0.8076], ["O", 0.1448, 0.4957, 0.3343], ["O", 0.9171, 0.3125, 0.6192], ["O", 0.601, 0.116, 0.5565], ["Sn", 0.3308, 0.636, 0.2998], ["O", 0.9232, 0.2875, 0.3967], ["O", 0.6423, 0.7788, 0.6685], ["Zr", 0.1537, 0.8796, 0.3493], ["O", 0.9066, 0.5067, 0.3639], ["Sn", 0.8158, 0.3773, 0.4255], ["O", 0.0062, 0.512, 0.8281], ["O", 0.7414, 0.5148, 0.4263], ["O", 0.284, 0.4949, 0.646], ["O", 0.6855, 0.1545, 0.8971], ["O", 0.1018, 0.2011, 0.5989], ["O", 0.1283, 0.0051, 0.6634], ["Sn", 0.1997, 0.1652, 0.4136], ["Sn", 0.5544, 0.4145, 0.4625], ["O", 0.497, 0.9276, 0.8486], ["O", 0.2947, 0.7275, 0.7971], ["O", 0.306, 0.4105, 0.5114], ["O", 0.2671, 0.5956, 0.4455], ["O", 0.4049, 0.2421, 0.4252], ["O", 0.0925, 0.9254, 0.561], ["O", 0.6776, 0.3344, 0.6284], ["O", 0.3628, 0.3024, 0.6038], ["Zr", 0.3529, 0.789, 0.4099], ["Sn", 0.7017, 0.2091, 0.7473], ["Sn", 0.8882, 0.5351, 0.7702], ["O", 0.5569, 0.5172, 0.6708], ["Sn", 0.6908, 0.3194, 0.5513], ["O", 0.1781, 0.5298, 0.5639], ["Sn", 0.0222, 0.5186, 0.527], ["Sn", 0.2001, 0.1195, 0.7241], ["O", 0.3063, 0.0088, 0.8536], ["O", 0.2404, 0.9624, 0.7428], ["O", 0.6803, 0.4739, 0.3163], ["O", 0.9534, 0.7569, 0.6448], ["O", 0.3959, 0.7051, 0.6951], ["Sn", 0.1158, 0.8013, 0.6881], ["O", 0.796, 0.144, 0.7978], ["O", 0.6741, 0.2542, 0.3651], ["O", 0.885, 0.376, 0.724], ["O", 0.1785, 0.6196, 0.2472], ["Zr", 0.9224, 0.1537, 0.6493], ["O", 0.741, 0.7014, 0.5948], ["Zr", 0.9276, 0.7403, 0.565], ["O", 0.8032, 0.5397, 0.6985], ["O", 0.4876, 0.7944, 0.4643], ["O", 0.688, 0.0993, 0.445], ["Sn", 0.5051, 0.3221, 0.6596], ["H", 0.5082, 0.2924, 0.2149], ["H", 0.7672, 0.7714, 0.2181], ["H", 0.223, 0.8618, 0.2443], ["H", 0.1654, 0.5692, 0.2154], ["H", 0.9317, 0.0387, 0.9078], ["H", 0.9462, 0.4268, 0.8451], ["H", 0.6014, 0.1541, 0.8968], ["H", 0.1387, 0.2402, 0.8915]]}, "definitions": "The barrier for holes is the channel's valence edge less the insulator's, and that for electrons is the insulator's conduction edge less the channel's. By our own rule, the glass's valence edge passes over one filled level for every 20 anions, which in oxides usually puts it 0.2 to 0.7 eV under the highest, and with nitrogen can put it further. Its conduction edge passes over up to as many empty levels that are spread over fewer than ten atoms.", "run_times": ["r²SCAN and HSE06 on the channel in our DFT code, 2 runs (3 to 12 atoms): 10 to 58 s each on 16 vCPUs (AMD EPYC).", "melt, quench and vibrations of the glass with PET-MAD, 6 runs (105 atoms): 1,659 to 2,196 s each on 4 vCPUs (AMD EPYC).", "r²SCAN relaxation of the glass in our DFT code, 6 runs (105 atoms): 96 to 334 s each on 16 vCPUs (AMD EPYC, Intel Xeon).", "levels of the glass in our DFT code, once with HSE06 and twice with dielectric-dependent PBE0, 6 runs (105 atoms): 301 to 720 s each on 16 vCPUs (AMD EPYC, Intel Xeon).", "melt and quench of the film with PET-MAD, 16 runs (147 atoms): 1,055 to 3,185 s each on 4 vCPUs (AMD EPYC, Intel Xeon).", "relaxation of the sheet on the film with PET-MAD and D3, 16 runs (183 atoms): 414 to 853 s each on 4 vCPUs (AMD EPYC).", "r²SCAN+rVV10 relaxation of the stack in our DFT code, 16 runs (183 atoms): 95 to 271 s each on 16 vCPUs (AMD EPYC, Intel Xeon)."]}